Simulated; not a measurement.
{"fragment": "Ru(PF3)2", "formula": "RuP2F6", "face": "RuAl(100)", "about": "Part of a network of reactions for the thermal atomic layer deposition of RuAl on itself. The slab was cut from the crystal at rev-vdW-DF2's lattice (a = 2.993 Å), and is 8.8 Å thick, with its lowest 57% of atoms held and Al outermost. In rev-vdW-DF2 it had the lowest surface energy of 8 endings of 5 low-index faces that aren't polar, each in its smallest cell, at chemical potentials midway between those of the film's equilibria with its two neighbouring solids. In rev-vdW-DF2's tests of this slab with Cl, CO and an adatom, a finer k-mesh than the energies' moved an energy of adsorption by up to 0.02 eV (0.9%), a wider cell (where the site was the same) by 0.02 eV (0.9%), and more held layers by 0.02 eV (1.2%), where the percentages are of those energies' mean size.", "method": "Plane-wave PAW DFT. rev-vdW-DF2 made the structures and vibrations, from starts that learned potentials proposed, and r²SCAN+rVV10, optB88-vdW and RPBE are single points on those structures. optB88-vdW is close kin to rev-vdW-DF2, so their agreement shows little, and RPBE has no dispersion, so it binds large fragments too weakly. A star marks what is adsorbed. Each fragment is alone in its cell on a clean face, where a film that grows is crowded and rough. Energies are electronic, with no zero-point energy unless they say so. The slab is Al48Ru36, with its lowest 48 atoms held, in a cell of 1.07 nm² by 27.5 Å, with a dipole correction. Its k-mesh is 2×2 shifted for structures and 3×3 for energies, which are extrapolated from a Gaussian smearing of 0.2 eV. Each energy had a search for lower electronic states. rev-vdW-DF2's also tested for a magnet, and the other methods have spin only where it found one. Free molecules and solids were relaxed in rev-vdW-DF2 too, in cells and meshes of their own, and each method has one cutoff for them and the slab. Atoms count as bonded within 1.22 times the sum of their covalent radii plus 0.1 Å, and hollows of different stacking aren't told apart. Wavenumbers are with the slab held still, so by the reduced mass the stretch of a bond to one of its atoms is too low, by up to about half where that atom is much the lighter.", "search": "The learned potential PET-MAD relaxed 112 starts, which were made by docking it at random sites. It then tried 96 changes to the lowest. Another learned potential relaxed 144 more starts. DFT relaxed 5 of the proposed structures.", "known_errors": ["Against 9 binding energies of H, O and small molecules on Ru, Rh and Ir, derived from measurements, the mean absolute error was 0.33 eV (29% of the mean size) in rev-vdW-DF2, 0.49 (43%) in r²SCAN+rVV10, 0.33 (29%) in optB88-vdW and 0.29 (25%) in RPBE. In rev-vdW-DF2, all of them were too strong. RPBE's error is mostly that of NH₃ and two alkanes, which it binds too weakly or not at all. In rev-vdW-DF2, 7 differences between them of over 0.2 eV (0.61 on average) were 25% off, and 100% had the right sign. So rev-vdW-DF2 missed our pass mark (0.2 eV and 25%, with differences under 50% off and 85% right in sign). Trends between faces are barely tested. No measured case had a halogen, a precursor or a large ligand, or was on Mo or a compound.", "In all 26 whole reactions that were checked against tabulated enthalpies (of metal halides, carbonyls and RuO₄), all four methods put the way from the gaseous precursor to the film too far uphill, by a mean 1.6 to 1.9 eV a molecule (47% to 57% of the mean size). Their spread doesn't show this error, and how it's shared among the steps is unknown.", "A random 75 early fragments were searched again, about three times as hard and from another seed. In rev-vdW-DF2 that found a state over 0.1 eV lower (3% of a mean formation energy) in 6 of them, by at most 0.8 eV. The larger ones among them had had about 50 to 65 starts on PET-MAD, where later ones have 112."], "first_starts_that_became_something_else_on_PET-MAD": {"Ru(PF2)(PF3)* + F*": 24, "Ru(PF2)(PF)* + 3 F*": 15, "Ru(PF2)2* + 2 F*": 14, "Ru(PF)(PF3)* + 2 F*": 10, "others": 27}, "formation_energy_eV": {"reaction": "Ru(solid) + 6 HF(g) + 2 PH3(g) → Ru(PF3)2* + 6 H2(g)", "rev-vdW-DF2": -5.46, "r²SCAN+rVV10": -5.79, "optB88-vdW": -5.87, "RPBE": -4.09, "range": "1.78 eV, 34% of their mean size (0.41 eV without RPBE)", "signs": "agree"}, "in_rev-vdW-DF2": {"bonded": "Ru to 4 Al and 1 Ru; P to 1 Al (×2)", "bonds_to_the_slab_Å": {"Ru1–Al(s)": [2.55, 2.55, 2.56, 2.56], "Ru1–Ru(s)": [2.99], "P3–Al(s)": [2.93], "P7–Al(s)": [2.93]}, "own_bonds_Å": {"Ru1–P3": 2.19, "F2–P3": 1.59, "P3–F4": 1.61, "P3–F5": 1.61, "Ru1–P7": 2.19, "F6–P7": 1.61, "P7–F8": 1.59, "P7–F9": 1.61}, "bader_charge_e": -2.06, "bader_charges_e": {"Ru1": -1.5, "F2": -0.79, "P3": 2.15, "F4": -0.82, "F5": -0.82, "F6": -0.82, "P7": 2.15, "F8": -0.79, "F9": -0.82}, "work_function_eV": {"clean": 3.36, "with_it": 5.05}, "d_band_centre_of_the_bonded_atoms_when_clean_eV": -1.24, "largest_move_of_a_slab_atom_Å": 0.14, "wavenumbers_cm-1": "23 24 36 36 48 79 99 118 126 184 187 220 243 288 304 330 348 351 361 487 496 721 725 727 739 778 836", "structure_Å": "Ru1 0.00 0.00 1.62; F2 -1.42 -0.30 4.57; P3 -1.67 -0.34 3.00; F4 -2.97 0.62 3.04; F5 -2.50 -1.73 3.03; F6 2.97 -0.62 3.04; P7 1.67 0.34 3.00; F8 1.42 0.29 4.57; F9 2.50 1.72 3.03; Ru(s) 0.00 0.00 -1.37; Al(s) 2.02 0.40 0.10; Al(s) -2.02 -0.40 0.10; Al(s) 0.41 -2.02 0.13; Al(s) -0.41 2.03 0.13"}, "run_times": ["a search for a fragment's poses with the learned potential PET-MAD (93 atoms): 785 s on 16 vCPUs (AMD EPYC).", "relaxations with a learned potential, and not DFT (93 atoms): 34 s on one shared H100.", "rev-vdW-DF2 relaxation of a slab, 6 runs (84 to 93 atoms): 28 to 641 s each on 16 vCPUs (AMD EPYC, Intel Xeon).", "rev-vdW-DF2 single point on a slab, with a search for lower electronic states, 3 runs (84 to 93 atoms): 16 to 380 s each on 16 vCPUs (AMD EPYC).", "r²SCAN+rVV10 single point on a slab, with a search for lower electronic states, 2 runs (84 to 93 atoms): 105 to 384 s each on 16 vCPUs (AMD EPYC, Intel Xeon).", "optB88-vdW single point on a slab, with a search for lower electronic states, 2 runs (84 to 93 atoms): 30 to 51 s each on 16 vCPUs (AMD EPYC).", "RPBE single point on a slab, with a search for lower electronic states, 2 runs (84 to 93 atoms): 25 to 56 s each on 16 vCPUs (AMD EPYC, Intel Xeon).", "rev-vdW-DF2 force constants of an adsorbate by finite differences in the DFT code, 2 runs (93 atoms): 813 to 1,040 s each on 16 vCPUs (Intel Xeon)."]}